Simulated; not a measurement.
{"formula": "Ca4CuAuN2", "space_group": "Amm2", "property": "Bader charges", "method": {"name": "r²SCAN, with Bader's analysis of the density", "program": "our DFT code", "known_error": "In our tests on over 100 crystals, our DFT code's and VASP's mean charges of an element differed by 0.01 e in the median, and by about 0.3 e at most, in perchlorates, where our DFT code's match a calculation with all the electrons."}, "notes": ["A Bader charge is not an oxidation state: in a salt it's usually smaller, and in an alloy it also counts how the atoms share the space.", "Our own script averages the atoms' charges, and gives any maximum of the density on a bond between two like atoms of a non-metal or metalloid to those atoms.", "Electrons between the atoms, as in an electride, count as an atom's unless the density has a maximum there.", "The values leave out spin–orbit coupling."], "caution": "The crystal's structure or ground state is in some doubt; see the notes after the results.", "structure": {"cell": {"a": 4.809, "b": 3.563, "c": 18.093}, "sites": [["Ca", "2a", 0, 0, 0], ["Ca", "2a", 0, 0, 0.1804], ["Ca", "2b", 0.5, 0, 0.388], ["Ca", "2b", 0.5, 0, 0.5678], ["Cu", "2a", 0, 0, 0.8152], ["Au", "2b", 0.5, 0, 0.7517], ["N", "2a", 0, 0, 0.5916], ["N", "2b", 0.5, 0, 0.976]], "relaxed_in": "r²SCAN", "starting_structure": "a calculated one from the Open Quantum Materials Database"}, "values": {"mean_charges_e": {"Ca": 1.39, "Cu": -0.57, "Au": -1.04, "N": -1.98}, "mean_basin_volumes_Å3": {"Ca": 13.9, "Cu": 26.0, "Au": 32.5, "N": 20.5}}, "ground_state": {"method": "r²SCAN", "program": "our DFT code", "energy_above_hull_meV_per_atom": 56, "magnetic_order": "none"}, "notes_on_the_results": {"notes": ["The remaining notes are on the crystal's structure and ground state.", "The ground state's bands, in r²SCAN, touch or overlap only slightly, and that functional can close a real gap."]}, "run_times": {"this_property": ["Our DFT code, r²SCAN single point with Bader charges (8 atoms, 560 k-points): 37 s on 4 vCPUs (AMD EPYC)."]}}